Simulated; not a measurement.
{"formula": "Rb3Pb2US6", "space_group": "C2/m", "property": "effective masses", "method": {"name": "r²SCAN+rVV10 without spin–orbit coupling or phonons, as the bare bands' conductivity masses, averaged over each edge's carriers at 300 K", "program": "The DFT code and BoltzTraP2 26.3.1"}, "notes": ["A carrier's mass is the harmonic mean over directions.", "The distance to the next band is the least at one k-point, among the states within 0.1 eV of the edge.", "A density-of-states mass is that of one band with both spins which would hold as many carriers.", "The moments are held in their order, which a real crystal may have lost at 300 K. Another order, even of nearly the same energy, can halve or double a heavy mass.", "Values are capped at 50 mₑ. A heavier mass is only rough, and the interpolation's noise can make it far too light.", "In reality an actinide's 5f bands are much changed by spin–orbit coupling and by correlation, which are left out, so the figures for any edge that is made of them are only a rough guide.", "Coordinates of k are in the reciprocal axes of the conventional cell.", "The remaining notes are on the crystal's structure and ground state.", "A partly filled 5f shell has several states in r²SCAN, and a calculation can end in one that is up to 0.1 eV per atom above the lowest, with another gap and another ranking of the magnetic orders.", "The ground state's moments on uranium are the spins alone, without the orbital moments that spin–orbit coupling brings. The real moments on uranium, and their order, may be quite different, or they may vanish.", "r²SCAN puts the filled 5f levels of uranium too high and the empty ones too low, so the real gap may be much wider than r²SCAN's.", "With spin–orbit coupling a gap in r²SCAN+rVV10 is usually too narrow, so it needn't be nearer the real one than the gap without.", "r²SCAN+rVV10 can choose the wrong magnetic order, or give one to a crystal that really has none."], "caution": "Some of these results are doubtful; see the notes after them.", "values": {"electron_mass_mₑ": 4.2, "electron_masses_by_direction_mₑ": {"at 6° from the normal to the ab plane": 2.8, "at 6° from a": 5.0, "along b": 6.5}, "electron_density_of_states_mass_mₑ": 2.1, "effective_density_of_conduction_states_at_300_K_per_cm3": 7.7e+19, "conduction_bottom_at": "zone-boundary point k = (0, 0, 0.5)", "distance_to_the_next_conduction_band_of_its_spin_eV": 0.01, "distance_to_the_conduction_bottom_of_the_other_spin_eV": 0.32, "hole_mass_mₑ": "over 50", "hole_masses_by_direction_mₑ": {"along a": "over 50", "along b": "over 50", "normal to the ab plane": "over 50"}, "hole_density_of_states_mass_mₑ": 22, "effective_density_of_valence_states_at_300_K_per_cm3": 2.7e+21, "valence_top_at": "zone-boundary point k = (0, 1, 0)", "distance_to_the_next_valence_band_of_its_spin_eV": 0.08, "distance_to_the_valence_top_of_the_other_spin_eV": 0.11}, "structure": {"cell": {"a": 7.331, "b": 12.644, "c": 7.854, "beta": 107.94}, "sites": [["Rb", "2a", 0, 0, 0], ["Rb", "4g", 0, 0.3224, 0], ["Pb", "4h", 0, 0.1653, 0.5], ["U", "2d", 0, 0.5, 0.5], ["S", "4i", 0.269, 0, 0.702], ["S", "8j", 0.2158, 0.3496, 0.6975]], "relaxed_in": "r²SCAN+rVV10", "starting_structure": "a calculated one from the Alexandria database"}, "ground_state": {"method": "r²SCAN+rVV10", "program": "dft", "energy_above_hull_meV_per_atom": 0, "magnetic_order": "ferromagnetic", "kind_of_order_is_decided_in_this_method": false}, "notes_on_the_results": {"notes": ["The valence band comes within 0.02 eV of its top at the zone-boundary point k = (0, 0, 0.5) too.", "Holes, whose edge lies at the zone-boundary point k = (0, 1, 0): 530 mₑ along a, 590 along b and 8300 normal to the ab plane, with a harmonic mean of 810. Their band comes within 0.02 eV of that edge at the zone-boundary point k = (0, 0, 0.5), where the gap counts as direct. Their density-of-states mass, that of one band with both spins which would hold as many carriers as all their valleys do, is 22.5 mₑ. At the edge's own wavevector, the next band of its spin lies 0.29 eV lower. Among the states within 0.1 eV of the edge, that vertical distance falls to about 0.08 eV. The other spin's edge lies about 0.11 eV lower.", "The remaining notes are on the crystal's structure and ground state.", "The magnetic order is undecided, since the lowest states are too close to rank with confidence. The spins lie 7.3 Å or more apart and hardly couple, so they would be paramagnetic at all but the lowest temperatures.", "The gap depends on the order: in r²SCAN+rVV10 and on the same k-points, another state, with opposed spins and no net moment, has a gap that is 0.08 eV wider."], "on_the_method": {"known_error": "We have no test on magnets or on bands as narrow as its electrons' and holes', whose masses depend strongly on the functional, and whose real carriers often hop as small polarons."}}, "run_times": {"this_property": ["r²SCAN+rVV10 single point with band energies, 6 runs (12 atoms, 180 k-points, spin-polarised): from 42 s (bands at 1 k-point) to 89 s (bands at 320 k-points) on 16 vCPUs (Intel Xeon), summing to 6.3 min.", "BoltzTraP2, band interpolation and Boltzmann transport (12 atoms, 11 bands, 567 irreducible k-points): 10 s on 4 vCPUs (AMD EPYC).", "Together these used 1.7 vCPU-hours."]}}